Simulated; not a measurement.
{"material": "amorphous Zr₀.₉Al₀.₁O₁.₆₇N₀.₁₉ on Si", "family": "amorphous insulators on silicon, germanium and other cubic channels", "design": {"channel": "Si", "host": "Zr", "guest": "Al", "share": 0.1, "nitrogen": 0.1}, "what": "one cell of amorphous Zr₀.₉Al₀.₁O₁.₆₇N₀.₁₉", "formula": "Al4Zr32N6O61", "method": "Quenched from the melt with the learned potential PET-MAD, which also gave the vibrations, and relaxed with its cell in r²SCAN (our DFT code). The gap with vibrations is from one snapshot, so its difference from the gap at rest is noisy. A gap is at Γ. It passes over one filled level for every 20 anions, and up to as many empty ones that are spread over fewer than ten atoms. The optical permittivity is from r²SCAN in VASP.", "check_against_measurements": {"summary": "This method failed its check, against internal photoemission from one group on 12 channels and photoemission from seven groups on silicon. Between channels, a change in the insulator's conduction edge over the channel's valence edge was 0.68 eV off (root mean square), where 0.5 was allowed and predicting no change gives 0.70. A change of insulator was 0.69 eV off for electrons, against 0.64, and 0.87 for holes, against 0.92. Without silica, both were about twice as far off as predicting no change. Against internal photoemission, the conduction edges of insulators other than silica lay 0.5 eV too low on silicon, on average, and 0.5 eV too high on germanium. Barriers for holes were 0.7 eV too high on average, and Al₂O₃'s and HfO₂'s on silicon 0.9 to 2.3 eV too high. Nine of the alloy channels weren't compared, SiGe among them. The channel's gap, which the barrier for electrons subtracts, is unchecked, as are the density, the permittivity and the bonds.", "properties": {}}, "caveats": ["By our own rule, a cell is partly crystallised if its cations' strongest Bragg peak is over half a perfect crystal's. Glassy ones have 0.15 to 0.4 of it, and some lie between.", "The hybrid's gaps of these glasses can miss those of real films by about 2 eV either way. Silica's is 9.9 eV against a measured 8.9 (Afanas'ev and Stesmans, 2000)."], "quench_ps": 14.1, "partly_crystallised": false, "density_g_cm3": 5.022, "optical_permittivity_zz": 4.568, "gap_ev": {"r2scan": 3.691, "hse06": 4.626, "dielectric_dependent_pbe0": 5.118, "dielectric_dependent_pbe0_with_vibrations": 4.964}, "cations": {"Al": {"anions_around": 4.25, "median_bond_angstrom": 1.769}, "Zr": {"anions_around": 6.25, "median_bond_angstrom": 2.131}}, "largest_force_left_ev_angstrom": 0.042, "structure_from_learned_potential": {"lattice_angstrom": [[11.006, 0.0, 0.0], [0.0, 11.006, 0.0], [0.0, 0.0, 11.006]], "sites_fractional": [["Al", 0.1926, 0.7533, 0.4814], ["Zr", 0.3984, 0.5937, 0.5488], ["O", 0.3008, 0.1045, 0.4493], ["O", 0.7831, 0.5498, 0.8727], ["O", 0.8764, 0.7392, 0.5897], ["O", 0.0709, 0.1322, 0.993], ["O", 0.905, 0.349, 0.3529], ["Zr", 0.3955, 0.1176, 0.2581], ["O", 0.0236, 0.6019, 0.7803], ["N", 0.5887, 0.855, 0.9261], ["Al", 0.6076, 0.4814, 0.4144], ["O", 0.7206, 0.9088, 0.6382], ["Zr", 0.2731, 0.278, 0.5154], ["O", 0.3131, 0.9524, 0.3051], ["Zr", 0.2835, 0.4305, 0.8383], ["Zr", 0.0403, 0.5486, 0.1852], ["Zr", 0.5719, 0.5524, 0.1296], ["Zr", 0.6179, 0.1831, 0.5199], ["O", 0.4649, 0.5344, 0.3694], ["O", 0.6681, 0.148, 0.9536], ["Zr", 0.6098, 0.5181, 0.7723], ["O", 0.3442, 0.7422, 0.411], ["Zr", 0.7606, 0.1933, 0.7964], ["O", 0.4258, 0.5067, 0.7144], ["O", 0.154, 0.3858, 0.2258], ["Zr", 0.1232, 0.0349, 0.4086], ["O", 0.064, 0.9005, 0.0383], ["O", 0.3615, 0.2862, 0.3348], ["O", 0.0665, 0.6622, 0.5027], ["N", 0.9161, 0.0879, 0.7621], ["O", 0.4299, 0.0593, 0.9205], ["Al", 0.9756, 0.6119, 0.6257], ["O", 0.7532, 0.9731, 0.1146], ["Zr", 0.5531, 0.2898, 0.0063], ["O", 0.2261, 0.8189, 0.8963], ["Zr", 0.5578, 0.9004, 0.7381], ["Zr", 0.5781, 0.0025, 0.0382], ["O", 0.6096, 0.554, 0.5598], ["O", 0.7144, 0.6849, 0.108], ["O", 0.2673, 0.6978, 0.6213], ["N", 0.945, 0.4133, 0.0965], ["Zr", 0.0613, 0.2026, 0.8059], ["Zr", 0.0468, 0.762, 0.8977], ["N", 0.926, 0.6486, 0.2811], ["O", 0.4021, 0.3102, 0.8948], ["O", 0.2144, 0.9064, 0.5357], ["Zr", 0.9461, 0.4687, 0.9154], ["O", 0.2969, 0.5807, 0.9319], ["O", 0.5464, 0.0356, 0.4302], ["O", 0.2173, 0.6122, 0.2268], ["O", 0.7445, 0.1346, 0.3553], ["O", 0.7737, 0.2443, 0.6072], ["Zr", 0.4017, 0.9278, 0.4799], ["O", 0.8933, 0.2984, 0.8711], ["Zr", 0.9286, 0.3232, 0.5377], ["Zr", 0.6929, 0.7368, 0.5548], ["O", 0.5349, 0.1763, 0.1472], ["O", 0.6371, 0.349, 0.826], ["O", 0.4357, 0.4233, 0.1264], ["Zr", 0.7022, 0.9639, 0.2989], ["O", 0.6724, 0.3881, 0.1011], ["O", 0.5985, 0.1056, 0.7177], ["Zr", 0.9459, 0.7856, 0.4021], ["O", 0.023, 0.6259, 0.0176], ["O", 0.1271, 0.3632, 0.9189], ["O", 0.2853, 0.1307, 0.1195], ["O", 0.0689, 0.8468, 0.7288], ["O", 0.979, 0.9619, 0.5109], ["Zr", 0.2279, 0.0109, 0.9921], ["Zr", 0.2979, 0.7802, 0.2313], ["Zr", 0.2591, 0.8691, 0.7196], ["O", 0.4563, 0.2452, 0.5826], ["O", 0.0963, 0.2102, 0.4811], ["O", 0.8725, 0.8231, 0.867], ["O", 0.2594, 0.2726, 0.7065], ["O", 0.1242, 0.8246, 0.3407], ["N", 0.4008, 0.9861, 0.6623], ["O", 0.4416, 0.6814, 0.1474], ["O", 0.0361, 0.3313, 0.6813], ["O", 0.3352, 0.8727, 0.0751], ["O", 0.8998, 0.9293, 0.2845], ["Zr", 0.4018, 0.1508, 0.7567], ["Zr", 0.727, 0.7279, 0.9249], ["Al", 0.7685, 0.6708, 0.2586], ["Zr", 0.9091, 0.9259, 0.6789], ["O", 0.5523, 0.5895, 0.9407], ["O", 0.636, 0.3286, 0.4035], ["O", 0.8856, 0.491, 0.5762], ["O", 0.2143, 0.0607, 0.8106], ["N", 0.7287, 0.7869, 0.3768], ["O", 0.2797, 0.4631, 0.4852], ["Zr", 0.3979, 0.7317, 0.9547], ["Zr", 0.3239, 0.4535, 0.2689], ["O", 0.0736, 0.0962, 0.2419], ["O", 0.5163, 0.7965, 0.5613], ["Zr", 0.7761, 0.2949, 0.2496], ["O", 0.6571, 0.703, 0.7457], ["Zr", 0.0554, 0.2674, 0.1232], ["Zr", 0.942, 0.0085, 0.1303], ["O", 0.5368, 0.9545, 0.2118], ["O", 0.8806, 0.1852, 0.144], ["O", 0.6878, 0.5359, 0.2891], ["O", 0.4171, 0.7804, 0.7808]]}, "structure_after_r2scan": {"lattice_angstrom": [[11.217, 0.3, 0.141], [0.3, 10.97, -0.09], [0.141, -0.09, 10.994]], "sites_fractional": [["Al", 0.195, 0.7622, 0.4933], ["Zr", 0.407, 0.612, 0.5555], ["O", 0.3132, 0.1085, 0.45], ["O", 0.7826, 0.5498, 0.8766], ["O", 0.8744, 0.7256, 0.5873], ["O", 0.0505, 0.1402, 0.0202], ["O", 0.9201, 0.3155, 0.3385], ["Zr", 0.3806, 0.1146, 0.2461], ["O", 0.0279, 0.602, 0.7773], ["N", 0.5821, 0.8494, 0.9416], ["Al", 0.6191, 0.4875, 0.4143], ["O", 0.7143, 0.9063, 0.652], ["Zr", 0.289, 0.2878, 0.4993], ["O", 0.3053, 0.9545, 0.3142], ["Zr", 0.2792, 0.434, 0.8272], ["Zr", 0.0522, 0.5488, 0.1752], ["Zr", 0.5723, 0.5573, 0.1521], ["Zr", 0.6363, 0.1762, 0.5105], ["O", 0.492, 0.5395, 0.3353], ["O", 0.672, 0.1612, 0.9556], ["Zr", 0.6034, 0.5297, 0.7815], ["O", 0.343, 0.7432, 0.4156], ["Zr", 0.7567, 0.2001, 0.7923], ["O", 0.4297, 0.5193, 0.7163], ["O", 0.1637, 0.3925, 0.2289], ["Zr", 0.1304, 0.0341, 0.4173], ["O", 0.0401, 0.8997, 0.0377], ["O", 0.3732, 0.2879, 0.3205], ["O", 0.0761, 0.6705, 0.5064], ["N", 0.8969, 0.0722, 0.796], ["O", 0.4764, 0.0554, 0.8781], ["Al", 0.9892, 0.6082, 0.6224], ["O", 0.7444, 0.9631, 0.11], ["Zr", 0.5444, 0.3066, 0.0005], ["O", 0.2132, 0.8187, 0.9018], ["Zr", 0.5459, 0.9061, 0.7605], ["Zr", 0.5837, 0.0158, 0.032], ["O", 0.6122, 0.5611, 0.5577], ["O", 0.7135, 0.6767, 0.1193], ["O", 0.2696, 0.7069, 0.6314], ["N", 0.9654, 0.4055, 0.0941], ["Zr", 0.0409, 0.1883, 0.8231], ["Zr", 0.0431, 0.7577, 0.8909], ["N", 0.9391, 0.647, 0.2847], ["O", 0.3946, 0.3083, 0.888], ["O", 0.2166, 0.9156, 0.5456], ["Zr", 0.9496, 0.4682, 0.9162], ["O", 0.2925, 0.5833, 0.9306], ["O", 0.5657, 0.0107, 0.4482], ["O", 0.2195, 0.6177, 0.2198], ["O", 0.7242, 0.1295, 0.3376], ["O", 0.7926, 0.2308, 0.5935], ["Zr", 0.4069, 0.934, 0.4865], ["O", 0.8905, 0.3124, 0.8386], ["Zr", 0.9536, 0.295, 0.5259], ["Zr", 0.6903, 0.7437, 0.5621], ["O", 0.4889, 0.1767, 0.1078], ["O", 0.6276, 0.356, 0.8271], ["O", 0.4355, 0.4376, 0.1174], ["Zr", 0.689, 0.9506, 0.2988], ["O", 0.6624, 0.3842, 0.1132], ["O", 0.611, 0.1268, 0.699], ["Zr", 0.9477, 0.7873, 0.4049], ["O", 0.0131, 0.6272, 0.0143], ["O", 0.1171, 0.3696, 0.8685], ["O", 0.2477, 0.1321, 0.1363], ["O", 0.0652, 0.8518, 0.729], ["O", 0.9757, 0.9662, 0.5159], ["Zr", 0.1873, 0.0031, 0.0108], ["Zr", 0.2927, 0.7833, 0.2385], ["Zr", 0.2527, 0.8894, 0.7319], ["O", 0.4701, 0.2455, 0.5593], ["O", 0.1208, 0.2315, 0.4305], ["O", 0.8672, 0.8142, 0.8645], ["O", 0.2827, 0.2999, 0.6831], ["O", 0.1241, 0.8318, 0.3515], ["N", 0.395, 0.0001, 0.6653], ["O", 0.4388, 0.6931, 0.1493], ["O", 0.0534, 0.2035, 0.6466], ["O", 0.3141, 0.8772, 0.0824], ["O", 0.8788, 0.9196, 0.2858], ["Zr", 0.4284, 0.1725, 0.7346], ["Zr", 0.7277, 0.7271, 0.935], ["Al", 0.782, 0.6593, 0.2629], ["Zr", 0.9004, 0.9245, 0.687], ["O", 0.548, 0.5912, 0.9501], ["O", 0.6485, 0.3332, 0.4105], ["O", 0.952, 0.4616, 0.581], ["O", 0.1958, 0.0554, 0.8351], ["N", 0.7244, 0.7748, 0.3802], ["O", 0.309, 0.4775, 0.4695], ["Zr", 0.3889, 0.7294, 0.9621], ["Zr", 0.3282, 0.4611, 0.2671], ["O", 0.0491, 0.071, 0.258], ["O", 0.5078, 0.79, 0.5698], ["Zr", 0.7659, 0.3014, 0.2528], ["O", 0.6528, 0.7061, 0.7548], ["Zr", 0.049, 0.2574, 0.1833], ["Zr", 0.9194, 0.0113, 0.135], ["O", 0.5269, 0.975, 0.2104], ["O", 0.863, 0.1878, 0.1458], ["O", 0.7183, 0.5191, 0.2947], ["O", 0.4085, 0.7963, 0.7933]]}, "run_times": ["r²SCAN and HSE06 on the channel's crystal in our DFT code (8 atoms): 26 s on 16 vCPUs (Intel Xeon).", "melt, quench and vibrations of the glass with PET-MAD, 6 runs (103 atoms): 1,138 to 2,050 s each on 4 vCPUs (AMD EPYC, Intel Xeon).", "r²SCAN relaxation of the glass in our DFT code, 6 runs (103 atoms): 181 to 484 s each on 16 vCPUs (AMD EPYC, Intel Xeon).", "levels of the glass in our DFT code, once with HSE06 and twice with dielectric-dependent PBE0, 6 runs (103 atoms): 314 to 489 s each on 16 vCPUs (Intel Xeon).", "melt and quench of the insulator on the channel with PET-MAD, 10 runs (217 atoms): 879 to 1,432 s each on 16 vCPUs (AMD EPYC).", "r²SCAN relaxation of the stack in our DFT code, 10 runs (217 atoms): 116 to 208 s each on 16 vCPUs (AMD EPYC, Intel Xeon)."]}